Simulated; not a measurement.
{"formula": "Sc6Si2Se3S", "space_group": "C2/m", "property": "plasma frequency and Fermi velocity", "method": {"name": "r²SCAN", "program": "The DFT code and BoltzTraP2 26.3.1", "known_error": "In our tests on 28 metals, its plasma frequencies missed the measured ones by 13% in the median and were mostly too high, most of all in the magnets Fe and FeSn, at 1.7 and 2.6 times the measured."}, "notes": ["BoltzTraP2 interpolated the bands from 614 irreducible k-points. The sums over the Fermi surface are at 300 K, without spin–orbit coupling. The plasma frequency is Drude's, unscreened. All electrons are taken to have one mean free path λ, which isn't calculated. Correlations that make electrons heavier are left out."], "values": {"plasma_frequency_eV": 3.72, "rms_fermi_velocity_1e5_m_per_s": 5.65, "resistivity_times_mean_free_path_1e-16_ohm_m2": 21.0, "lowest_plasma_frequency_eV": 3.22, "highest_plasma_frequency_eV": 3.96, "resistivity_times_mean_free_path_along_best_axis_1e-16_ohm_m2": 18.3, "resistivity_times_mean_free_path_along_worst_axis_1e-16_ohm_m2": 26.4}, "structure": {"cell": {"a": 16.817, "b": 3.819, "c": 7.739, "beta": 104.11}, "sites": [["Sc", "4i", 0.1639, 0, 0.5959], ["Sc", "4i", 0.1688, 0, 0.0761], ["Sc", "4i", 0.4929, 0, 0.257], ["Si", "4i", 0.333, 0, 0.1664], ["Se", "2a", 0, 0, 0], ["Se", "4i", 0.3358, 0, 0.6639], ["S", "2c", 0, 0, 0.5]], "relaxed_in": "r²SCAN", "starting_structure": "a calculated one from the Alexandria database"}, "ground_state": {"method": "r²SCAN", "program": "dft", "energy_above_hull_meV_per_atom": 19, "magnetic_order": "none"}, "notes_on_the_results": {"notes": ["The plasma frequency is 3.96 eV along b, 3.94 at 12° from [101] and 3.22 at 25° from c, with a root mean square of 3.72. On their own k-mesh, these sums have 0.33 states per eV and atom at the Fermi level.", "The resistivity times λ is 18.3 × 10⁻¹⁶ Ω m² along b, 20.0 at 17° from [101] and 26.4 at 25° from [10−1], with a harmonic mean of 21.0."]}, "run_times": {"this_property": ["r²SCAN single point with band energies, 5 runs (12 atoms, 200 k-points): from 13 s (bands at 86 k-points) to 24 s (bands at 614 k-points) on 16 vCPUs (AMD EPYC), summing to 88 s.", "BoltzTraP2, band interpolation and Boltzmann transport, 3 runs (12 atoms, 5 bands): from 3 s (86 irreducible k-points) to 5 s (614 irreducible k-points) on 4 vCPUs (AMD EPYC), summing to 12 s.", "Together these used 24 vCPU-minutes."]}}